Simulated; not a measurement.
{"property": "adsorption energy beyond DFT", "adsorbate": "GaMe3", "adsorbate_name": "trimethylgallium", "adsorbate_formula": "C3H9Ga", "surface": "amorphous SiO₂ with 4.1 OH per nm²", "series": ["Adsorption of compounds of Ga on amorphous SiO₂ with 4.1 OH per nm², changing the ligands", "Adsorption of the compounds MMe3 on amorphous SiO₂ with 4.1 OH per nm², changing the central atom M", "Adsorption of GaMe3 on hydroxylated amorphous oxides, changing the oxide", "Adsorption of GaMe3 on hydroxylated SiO₂, changing its form and face", "Adsorption of GaMe3 on the metals, nitrides and oxides that meet in selective deposition, changing the surface", "Adsorption of GaMe3 on amorphous SiO₂, changing how the surface is ended"], "definition": "The energy of the slab with one adsorbate, less those of the relaxed clean slab and the free adsorbate, so that a negative one means binding. It has no zero-point, thermal or spin–orbit term.", "slab": "The slab was cut from a glass that the learned potential PET-MAD-S 1.6 quenched from the melt, and that r²SCAN+rVV10 relaxed to zero stress. Its lower part is held, and the cut bonds there are capped with H or OH. That potential chose which silanols to condense, and annealed the top, and r²SCAN+rVV10 then chose among several forms. Its cell has 60 O, 29 Si and 12 H, and one adsorbate on one side, which is 0.69 per nm².", "structures": "A value beyond DFT is from single points on r²SCAN+rVV10's lattice and structures, and not at its own minimum. The structure with the adsorbate is the lowest found in which it stays whole, from poses that learned potentials proposed. Its Ga is near enough to the surface's O for a long or partial bond.", "methods": {"RPA": "Exact exchange and the RPA's correlation on PBEsol's orbitals, with PAW, cutoffs of 570 eV for the orbitals and 200 eV for the response, and the DFT code's own corrections for that cutoff and for the mesh. It takes the whole slab, without spin, in a cell 24 Å high, with the Γ point, and the free adsorbate in a box. rSE adds renormalised single excitations.", "CCSD(T)-corrected": "The slab's value in RPA+rSE, plus CCSD(T)'s less RPA+rSE's on the slab's atoms that lie round the adsorbate, which are cut alike from the clean slab. With H on their 14 cut bonds they make a cluster of 2 separate pieces, H12O8Si5 and H6O3Si2. CCSD(T) is MP2, extrapolated from triple- and quadruple-zeta sets with half of the counterpoise correction, plus its difference from MP2 in the smaller set, with frozen cores, frozen natural orbitals and a tolerance of 1 meV. The sets are correlation-consistent, with diffuse functions on O, and core–valence ones on Ga, with a pseudopotential past Ni. The cluster's RPA is extrapolated like its MP2, and its functionals take the larger set.", "the functionals": "Plane-wave PAW DFT, with a dipole correction and Gaussian smearing of 0.01 eV, extrapolated to none. r²SCAN+rVV10 relaxed the slabs at a cutoff of 570 eV with the Γ point. rev-vdW-DF2, RPBE-D3, HSE06-D3 and ωB97M-V are self-consistent single points on those structures, at 510 eV (570 for ωB97M-V). D3 is the dftd3 library's, with zero damping for RPBE and Becke–Johnson damping for HSE06. The free adsorbate is in a box, at Γ, relaxed from a conformer that the learned potential OrbMol chose. The DFT code's cutoffs are the middle of a smooth edge, and its single points have its search for lower electronic states. The slab's runs have no spin, and that with the adsorbate was tested for a magnetic state."}, "known_errors": {"beyond DFT": "This sort of face and adsorbate is unchecked against measurements. Against 14 measured energies of small molecules on hydroxylated silica, CCSD(T)-corrected erred by 0.43 eV (79%) on average, nearly all by binding too strongly, which missed our marks; r²SCAN+rVV10 erred by 0.51 eV (95%) in the same cases. All but one set a powder against the best site of one patch of glass, which is a hollow or a strained Si. In tests of convergence alone, a finer mesh or a higher response cutoff moved the RPA by 0.01 eV (1%) on average. A larger cluster moved the corrected value by 0.01 eV (1%). It also keeps the difference between RPA+rSE in plane waves and in Gaussians, which was 0.02 eV (2%) on average and 0.09 eV at most.", "the functionals": "Against 14 measured energies of small molecules on hydroxylated silica, r²SCAN+rVV10 failed our check. It missed them by 0.51 eV on average (95% of their mean), mostly binding too strongly, and changes between like cases by 0.30 eV (326%). The other methods' errors in the energies were 83% in rev-vdW-DF2, 78% in RPBE-D3, 101% in HSE06-D3 and 93% in ωB97M-V. All but one of those cases set a powder against the best site of a small patch of glass, which has deep hollows and strained Si. They leave out additions across a Si–O bond, by a rule made after the first results. On quartz, the one crystal, r²SCAN+rVV10's error was 5%. None of those adsorbates had Ga. In 76 adsorptions of molecules on silicon and, less often, its oxide and nitride, mostly weak ones, the mean differences from our values corrected to CCSD(T) were 8% (0.05 eV) for r²SCAN+rVV10, 10% for rev-vdW-DF2, 12% for ωB97M-V, 15% for RPBE-D3 and 17% for HSE06-D3. In 70 random cases, two searches that were at least as thorough as this one differed by over 0.05 eV in five (by up to 1.2 eV, or about 50%), and in a sixth only one of them found a minimum with the molecule whole. So a lower structure is missed in a few per cent or more. In 25 cases, 1.3 to 2 times the area moved the energy by 0.02 eV on average (1%), and 0.19 at most. In 27 cases on nine crystalline faces, a slab half as thick again moved it by 0.01 eV on average (1%) and 0.08 at most, but on rutile TiO₂(110) the thickness moved it by up to 0.3 eV (12%). "}, "notes": ["This is one patch of 1.5 nm² of one glass, whose sites differ from each other and from other patches'. It has strained small rings, and hollows about 5 Å deep.", "The energies here count from a higher, metastable form."], "doubts": ["Some of these results are doubtful; see the notes after them."], "adsorption_energy_eV": {"CCSD(T)-corrected": -0.67, "RPA+rSE": -0.73, "RPA": -0.55, "r²SCAN+rVV10": -0.8, "rev-vdW-DF2": -0.57, "RPBE-D3": -0.53, "HSE06-D3": -0.73, "ωB97M-V": -0.8}, "agreement": "All the methods agree on the sign.", "by_how_much_each_binds_more_than_that_CCSD(T)_value_percent": {"RPA+rSE": 9, "RPA": -18, "r²SCAN+rVV10": 19, "rev-vdW-DF2": -15, "RPBE-D3": -21, "HSE06-D3": 9, "ωB97M-V": 19}, "parts_of_RPA+rSE_eV": {"without_correlation": 0.41, "RPA_correlation": -0.96, "single_excitations": -0.18}, "the_cluster": {"adsorption_energy_on_it_alone_eV": {"r²SCAN+rVV10": -0.44, "ωB97M-V": -0.4, "Hartree–Fock": 0.32, "MP2": -0.36, "RPA": -0.26, "RPA+rSE": -0.43, "CCSD(T)": -0.37}, "the_slab's_CCSD(T)_value_with_r²SCAN+rVV10_in_place_of_RPA+rSE_eV": -0.73, "whole_counterpoise_correction_of_extrapolated_MP2_eV": 0.014, "largest_T1_diagnostic": 0.012, "structure": {"about": "In Å, with z along the outward normal. The cluster's last 14 H are its caps.", "adsorbate": ["Ga 0.00 0.00 0.00", "C -0.25 -1.96 -0.15", "H -0.99 -2.13 -0.94", "H -0.61 -2.41 0.78", "H 0.71 -2.40 -0.41", "C 1.87 0.64 0.13", "H 2.35 0.23 1.02", "H 1.87 1.73 0.21", "H 2.46 0.31 -0.73", "C -1.43 1.15 0.69", "H -1.30 2.19 0.40", "H -2.42 0.82 0.38", "H -1.39 1.10 1.78"], "cluster": ["Si 4.02 0.45 -4.40", "O -1.51 1.17 -4.48", "O 2.95 1.09 -3.34", "Si -4.01 0.13 -3.26", "Si -1.47 1.23 -2.83", "O 2.31 -3.40 -2.31", "Si 2.72 2.62 -2.74", "Si 1.23 -4.56 -2.73", "Si -0.18 3.84 -2.37", "O -2.83 0.59 -2.27", "O -1.38 2.74 -2.32", "O 1.16 2.90 -2.42", "Si 3.90 -3.64 -2.32", "O 4.76 -2.35 -1.80", "O -0.25 0.29 -2.25", "H 0.59 0.28 -2.74", "O 3.68 2.86 -1.46", "H 3.53 2.29 -0.70", "O 0.04 -4.65 -1.62", "H -0.18 -3.86 -1.11", "O -0.26 4.72 -1.05", "H -0.29 5.69 -1.12", "H 3.35 -0.09 -5.61", "H 4.92 1.57 -4.82", "H 4.82 -0.70 -3.90", "H -0.78 1.27 -5.09", "H -3.42 -0.82 -4.24", "H -4.58 1.34 -3.90", "H -5.00 -0.59 -2.41", "H 3.14 3.63 -3.75", "H 0.67 -4.28 -4.08", "H 1.93 -5.87 -2.77", "H -0.44 4.62 -3.61", "H 4.29 -3.96 -3.72", "H 4.15 -4.80 -1.43", "H 5.38 -1.95 -2.42"]}}, "notes_on_the_results": {"doubts": ["CCSD(T)'s value moves by 0.05 eV if r²SCAN+rVV10 takes RPA+rSE's place, so it is less sure than usual."]}, "run_times": ["r²SCAN+rVV10 and ωB97M-V on capped clusters or the free adsorbate, in a quadruple-zeta basis, in the DFT code (49 atoms): 9 s on one H200.", "r²SCAN+rVV10 and ωB97M-V on capped clusters or the free adsorbate, in a quadruple-zeta basis, in the DFT code (13 atoms): 10 s on 16 vCPUs (AMD EPYC).", "MP2 on capped clusters or the adsorbate, in triple- and quadruple-zeta bases, in the DFT code (49 atoms): 122 s on one H200.", "MP2 on capped clusters or the adsorbate, in triple- and quadruple-zeta bases, in the DFT code (13 atoms): 11 s on 16 vCPUs (AMD EPYC).", "the RPA on PBEsol's orbitals, for capped clusters or the adsorbate, in triple- and quadruple-zeta bases, in the DFT code (49 atoms): 101 s on one H200.", "the RPA on PBEsol's orbitals, for capped clusters or the adsorbate, in triple- and quadruple-zeta bases, in the DFT code (13 atoms): 14 s on 16 vCPUs (AMD EPYC).", "CCSD(T) on capped clusters or the free adsorbate, in a triple-zeta basis, in the DFT code (49 atoms): 41 s on one H200.", "CCSD(T) on capped clusters or the free adsorbate, in a triple-zeta basis, in the DFT code (13 atoms): 20 s on 16 vCPUs (AMD EPYC).", "the RPA on PBEsol's orbitals, in the DFT code, 2 runs (101 to 114 atoms): 71 to 87 s each on one H200.", "the RPA on PBEsol's orbitals, for the free adsorbate, in the DFT code (13 atoms): 46 s on one H100."]}